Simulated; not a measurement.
{"formula": "LaAl5", "space_group": "P6/mmm", "property": "optical response and colour of a metal", "method": {"name": "r²SCAN", "program": "dft", "known_error": "In our tests on 21 metals, its reflectance near 633 nm missed the measured one by 4 percentage points in the median, but by 19 to 28 in copper, TiN and AuAl₂, and in an earlier test by 38 in VN."}, "notes": ["The spectrum is that of independent particles, without local fields or spin–orbit coupling. The free electrons' damping isn't calculated, but taken as 0.1 eV. The transitions between bands are smeared by 0.1 eV, and their lifetimes, which would smooth peaks and dips, are left out.", "A reflectance is a flat surface's at normal incidence, and the colour is that of its mirror reflection in daylight. They and ε are means over polarisations. The film is free-standing and has that mean ε, and the sunlight is AM1.5G. The sphere is far smaller than the wavelength, and a value for a range is a mean over photon energy.", "r²SCAN misplaces the f levels of La, so the transitions from or to them are unreliable.", "The lowest plasmon is taken as the first energy at which ε₁ rises through zero with an ε₂ under 2, or under 5 if that zero is sharp. The strongest peak of energy loss can lie far higher. Over 8 eV ε₁ often grazes zero, so the plasmon can be many eV wide, and another zero could have counted. Its energy hasn't been tested against measurement."], "values": {"unscreened_plasma_energy_of_free_electrons_eV": 6.04, "least_unscreened_plasma_energy_over_polarisations_eV": 5.67, "polarisation_of_plasmon_and_onset": "along c", "lowest_plasmon_eV": 13.59, "interband_onset_eV": null, "reflectance_percent": {"450 nm": 69, "550 nm": 69, "633 nm": 69, "650 nm": 70}, "permittivity_at_633_nm": {"ε1": -14, "ε2": 26}, "interband_ε2": {"0.5 eV": 81, "0.75 eV": 70, "1 eV": 70, "1.25 eV": 51, "1.5 eV": 39, "2 eV": 26, "3 eV": 16, "5 eV": 6.1}, "plasmonic_quality_−ε1/ε2_at_633_nm": 0.52, "colour_CIELAB": {"L*": 86, "a*": -1, "b*": 0, "C*": 1}, "sunlight_absorbed_by_an_opaque_piece_percent": 27, "daylight_through_a_10_nm_film_percent": 14, "width_of_hyperbolic_range_eV": 0.0, "absorption_of_a_small_sphere_in_water_um2_per_um3": {"400 to 700 nm": 10, "700 to 1350 nm": 2.6}, "mean_interband_ε2_from_800_to_2500_nm": 61}, "structure": {"cell": {"a": 5.653, "c": 4.332}, "sites": [["La", "1a", 0, 0, 0], ["Al", "2c", "1/3", "2/3", 0], ["Al", "3g", 0.5, 0, 0.5]], "relaxed_in": "r²SCAN", "starting_structure": "a calculated one from the Alexandria database"}, "ground_state": {"method": "r²SCAN", "program": "dft", "energy_above_hull_meV_per_atom": 36, "magnetic_order": "none"}, "notes_on_the_results": {"notes": ["The free electrons' plasma energy is 6.04 eV (5.7 across c and 6.7 along c). The plasmon is given for light polarised along c, where the crystal conducts best. With the transitions between bands, the lowest plasmon lies at 13.59 eV, where that polarisation's ε₁ rises through zero and ε₂, with the free electrons' part, is 0.14.", "For light polarised along c, the ε₂ of the transitions between bands is already over 1 at 0.3 eV, the lowest energy that is looked at, so no onset is given. A clear window, in which it stays under 1 just above the plasmon, is looked for only where the plasmon lies under 5 eV.", "The absorption of a small sphere of it in water has no strong, clear peak between 0.5 and 5 eV, but rises to 63 μm² per μm³ by 5 eV. The sphere's plasmon needs ε₁ near −3.5 and a small ε₂."]}, "run_times": {"this_property": ["r²SCAN single point with independent-particle optics (6 atoms, 640 k-points, 62 bands, k·p interpolation between the k-points): 34 s on 4 vCPUs (AMD EPYC)."]}}